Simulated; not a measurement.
{"formula": "AgAu5Ge", "space_group": "P4/mmm", "property": "Bader charges", "method": {"name": "r²SCAN, with Bader's analysis of the density", "program": "our DFT code", "known_error": "In our tests on over 100 crystals, our DFT code's and VASP's mean charges of an element differed by 0.01 e in the median, and by about 0.3 e at most, in perchlorates, where our DFT code's match a calculation with all the electrons."}, "notes": ["Sites are numbered by element in the order of the structure's list, and are given only where an element's atoms differ by 0.05 e or more.", "A Bader charge is not an oxidation state: in a salt it's usually smaller, and in an alloy it also counts how the atoms share the space.", "Our own script averages the atoms' charges, and gives any maximum of the density on a bond between two like atoms of a non-metal or metalloid to those atoms.", "Electrons between the atoms, as in an electride, count as an atom's unless the density has a maximum there.", "The values leave out spin–orbit coupling."], "structure": {"cell": {"a": 4.286, "c": 6.946}, "sites": [["Ag", "1a", 0, 0, 0], ["Au", "1c", 0.5, 0.5, 0], ["Au", "4i", 0, 0.5, 0.281], ["Ge", "1d", 0.5, 0.5, 0.5]], "relaxed_in": "r²SCAN", "starting_structure": "a calculated one from the Alexandria database"}, "values": {"mean_charges_e": {"Ag": 0.31, "Au": -0.18, "Ge": 0.61}, "charges_of_unlike_sites_e": {"Au1": -0.12, "Au2": -0.2}, "mean_basin_volumes_Å3": {"Ag": 15.6, "Au": 19.8, "Ge": 13.1}}, "ground_state": {"method": "r²SCAN", "program": "our DFT code", "energy_above_hull_meV_per_atom": 55, "magnetic_order": "none"}, "run_times": {"this_property": ["Our DFT code, r²SCAN single point with Bader charges (7 atoms, 640 k-points): 18 s on 4 vCPUs (AMD EPYC)."]}}